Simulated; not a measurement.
{"title": "Cl* + H* → HCl(g), at the two atoms of one dimer (Ge–Cl and Ge–H) on Ge(001)-2×1", "sort": "recombinative desorption", "process": "epitaxy on Ge from the vapour, or its doping, pretreatment or contamination", "equation": "Cl* + H* → HCl(g)", "surface": "Ge(001)-2×1: rows of dimers, eight to a cell. It is clean but for the reacting site. The site is the two atoms of one dimer (Ge and Ge), of which the first bears Cl and the second H. In the equation, * marks a group on the surface.", "series": [{"series": "recombinative desorption, as the crystal changes (reaction: Cl* + H* → HCl(g); face: (001)-2×1; cover of the other sites: none; site: the two atoms of one dimer)", "what_changes": "the crystal", "here": "Ge, at the two atoms of one dimer (Ge–Cl and Ge–H)"}, {"series": "recombinative desorption, as the reaction changes (crystal: Ge; face: (001)-2×1; cover of the other sites: none; site: the two atoms of one dimer)", "what_changes": "the reaction", "here": "Cl* + H* → HCl(g), at the two atoms of one dimer (Ge–Cl and Ge–H)"}, {"series": "recombinative desorption, as the crystal changes (reaction: Cl* + H* → HCl(g); face: (001)-2×1; cover of the other sites: none; strain: that of growth on Ge; at the two atoms of one dimer (Ge–Cl and Ge–H))", "what_changes": "the crystal", "here": "Ge"}, {"series": "recombinative desorption, as the face changes (reaction: Cl* + H* → HCl(g); crystal: Ge; cover of the other sites: none)", "what_changes": "the face", "here": "(001)-2×1, at the two atoms of one dimer (Ge–Cl and Ge–H)"}, {"series": "recombinative desorption, as the cover of the other sites changes (reaction: Cl* + H* → HCl(g); crystal: Ge; face: (001)-2×1; at the two atoms of one dimer (Ge–Cl and Ge–H))", "what_changes": "the cover of the other sites", "here": "none"}, {"series": "recombinative desorption, as the site changes (reaction: Cl* + H* → HCl(g); crystal: Ge; face: (001)-2×1; cover of the other sites: none)", "what_changes": "the site", "here": "at the two atoms of one dimer (Ge–Cl and Ge–H)"}, {"series": "recombinative desorption, as the site's atoms change (reaction: Cl* + H* → HCl(g); crystal: Ge; face: (001)-2×1; cover of the other sites: none; site: the two atoms of one dimer)", "what_changes": "the site's atoms", "here": "at the two atoms of one dimer (Ge–Cl and Ge–H)"}, {"series": "recombinative desorption, as the strain changes (reaction: Cl* + H* → HCl(g); crystal: Ge; face: (001)-2×1; cover of the other sites: none; at the two atoms of one dimer (Ge–Cl and Ge–H))", "what_changes": "the strain", "here": "none"}, {"series": "recombinative desorption, as the top layers change (reaction: Cl* + H* → HCl(g); crystal: Ge; face: (001)-2×1; cover of the other sites: none; site: the two atoms of one dimer)", "what_changes": "the top layers", "here": "the crystal's own, at the two atoms of one dimer (Ge–Cl and Ge–H)"}], "method": {"slab": "The slab has 7 atomic layers, and was built at the bulk's r²SCAN+rVV10 lattice constants. Its lowest two layers are held, as is the underside's ending of H. The top's reconstruction and cover were chosen, and weren't tested against others. For this record DFT relaxed all but the 64 held atoms of the slab's 146 (Ge₁₁₂H₃₃Cl), in a periodic cell of 16.00 by 16.00 Å at 90° (2.56 nm²) that is 25 Å high.", "dft": "Plane-wave PAW DFT in our DFT code, with a cutoff of 510 eV (around which the plane waves fade out), the single k-point (0.25, 0.25), Gaussian smearing of 0.02 eV and a dipole correction. Each gas is one molecule in a box, at the same cutoff. Structures were converged on r²SCAN+rVV10's own forces, to 0.03 eV/Å unless a doubt says otherwise, by our optimiser, in which a learned potential only chooses the next point. Each energy is then a single point with a search for lower electronic states, magnetic ones included. The values in HSE06-D3(BJ), rev-vdW-DF2 and RPBE are such single points on r²SCAN+rVV10's structures, and not those methods' own minima or saddles. RPBE has no dispersion term, so can put a state that dispersion binds, as it does a large adsorbed molecule, far too high.", "search": "Paths were searched with the potential PET-MAD (PET-MAD-S 1.6, learned from r²SCAN without spin), with D3(BJ) added. From 3 choices of reacting atoms it relaxed 189 poses with the bonds half made, tried to climb from 3 of them to saddles, and drove the bonds from 20 other starts, and found 23 paths, repeats included. One of the lowest paths was then tried in DFT. Each saddle has a negative curvature in DFT, and was followed down on both sides. A lower path, or another reaction altogether, may exist.", "zero_point_terms": "They are harmonic, from the vibrations of 8 atoms at and around the reacting bonds, with all the others held. Each is for r²SCAN+rVV10's own states, and needn't suit a method whose value is between others."}, "known_errors": ["This sort of step missed our check against measurements. Against 6 measured barriers to the desorption of H₂ from Si, Ge and diamond, and of HCl and HBr from Ge, with zero-point terms added and the lowest of our mechanisms for each, r²SCAN+rVV10 was off by 0.33 eV on average (15% of their mean size), and too high in 4. On the same structures the error was 0.34 eV (15%) in HSE06-D3(BJ), 0.43 eV (19%) in rev-vdW-DF2, 0.49 eV (21%) in RPBE. Of 8 differences over 0.3 eV between those cases, r²SCAN+rVV10 had the right sign in 8, and was off by 0.63 eV (39%) on average. Most of the references rest on desorption peaks with an assumed prefactor, and are uncertain by about 15%. The largest misses, on diamond, are each for one mechanism. ", "In 94 random steps of this kind, a second search with two to four times the tries found a path more than 0.1 eV lower, or one with no barrier, in 6, where barriers averaged 1.0 eV. Six slower ones hadn't ended, and neither search can find a mechanism that wasn't among its routes.", "On our structures, mostly of non-metals, VASP's single points repeated 133 of r²SCAN+rVV10's barriers to 0.008 eV on average (1% of their mean size), and 159 reaction energies to 0.012 eV (1%). A finer k-mesh moved such values by under 0.01 eV on average (under 1%), and by 0.17 eV at most.", "Energies are electronic ones, extrapolated to no smearing, with no zero-point, thermal or entropy terms and no spin–orbit coupling. They hold for this slab and coverage, and the slab's size wasn't varied for this case."], "reacting_bonds": {"site_and_mechanism": "the two groups join and leave", "bonds_to_form": ["Cl146–H145"], "bonds_to_break": ["Ge12–H145"], "pairs_that_the_search_drew_together": ["Ge11–H145"], "bonds_free_to_break_or_stay": ["Ge11–Cl146"]}, "outcome": "One saddle was found on the path. The path's largest rise is from the surface before the step to the products apart.", "values": [{"quantity": "barrier", "definition": "The energy of the saddle less that of the surface before the step.", "eV": {"r²SCAN+rVV10": 1.64, "HSE06-D3(BJ)": 1.63, "rev-vdW-DF2": 1.39, "RPBE": 1.41}, "agreement": "The slab's 3 methods with dispersion span 0.25 eV, or 15% of r²SCAN+rVV10's value.", "zero_point_term_to_add_eV": {"r²SCAN+rVV10": -0.06}}, {"quantity": "reverse barrier", "definition": "The energy of the saddle less that of the path's end.", "eV": {"r²SCAN+rVV10": 0.01, "HSE06-D3(BJ)": 0.05, "rev-vdW-DF2": 0.04, "RPBE": 0.07}, "agreement": "The slab's 3 methods with dispersion span 0.04 eV.", "zero_point_term_to_add_eV": {"r²SCAN+rVV10": -0.03}}, {"quantity": "largest rise", "definition": "Each method's own largest rise from one state to a later one, between the reactants and the products, among the states that it calculated. In r²SCAN+rVV10 it's from the surface before the step to the products apart.", "eV": {"r²SCAN+rVV10": 1.95, "HSE06-D3(BJ)": 1.9, "rev-vdW-DF2": 1.59, "RPBE": 1.41}, "agreement": "The slab's 3 methods with dispersion span 0.36 eV, or 18% of r²SCAN+rVV10's value.", "zero_point_term_to_add_eV": {"r²SCAN+rVV10": -0.06}}, {"quantity": "reaction energy", "definition": "The energy of the products apart less that of the surface before the step. It's negative where the step releases energy. The surface after is the lowest of 3 relaxed forms.", "eV": {"r²SCAN+rVV10": 1.95, "HSE06-D3(BJ)": 1.9, "rev-vdW-DF2": 1.59, "RPBE": 1.29}, "agreement": "The slab's 3 methods with dispersion agree on the sign, and span 0.36 eV, or 18% of r²SCAN+rVV10's value. RPBE, without dispersion, has the same sign as r²SCAN+rVV10.", "zero_point_term_to_add_eV": {"r²SCAN+rVV10": -0.06}}, {"quantity": "reaction energy before anything leaves", "definition": "The energy of the path's end less that of the surface before the step.", "eV": {"r²SCAN+rVV10": 1.63, "HSE06-D3(BJ)": 1.58, "rev-vdW-DF2": 1.34, "RPBE": 1.34}, "agreement": "The slab's 3 methods with dispersion agree on the sign, and span 0.29 eV, or 18% of r²SCAN+rVV10's value. RPBE, without dispersion, has the same sign as r²SCAN+rVV10.", "zero_point_term_to_add_eV": {"r²SCAN+rVV10": -0.03}}, {"quantity": "desorption energy of what leaves", "definition": "The energy of the products apart less that of the path's end. It includes the surface's relaxation afterwards, and no barrier to it was searched for.", "eV": {"r²SCAN+rVV10": 0.32, "HSE06-D3(BJ)": 0.32, "rev-vdW-DF2": 0.25, "RPBE": -0.06}, "agreement": "The slab's 3 methods with dispersion agree on the sign, and span 0.07 eV, or 22% of r²SCAN+rVV10's value. RPBE, without dispersion, has the opposite sign to r²SCAN+rVV10.", "zero_point_term_to_add_eV": {"r²SCAN+rVV10": -0.03}}], "rate_constants": {"about": "log₁₀ of rates in s⁻¹ over one saddle at one site, by harmonic transition-state theory. Each takes its method's energies, and r²SCAN+rVV10's quantum vibrations of the atoms that the zero-point terms cover, with those under 50 cm⁻¹ raised to that. The spread is that of the methods with dispersion. It isn't the whole error, since tunnelling, other paths, anharmonic motion and the other atoms' entropy are left out. None is given where a barrier is too low for the theory, or from a molecule that the method binds by under 3kT. They haven't been checked against measurements, and aren't rates of growth or etching.", "tables": [{"of": "From the surface before the step over the saddle. The products lie above this saddle, so the whole step can be far slower.", "rates": [{"celsius": 300, "log10_per_second": {"r²SCAN+rVV10": -0.9, "HSE06-D3(BJ)": -0.8, "rev-vdW-DF2": 1.3, "RPBE": 1.1}, "spread_in_decades": 2.2}, {"celsius": 400, "log10_per_second": {"r²SCAN+rVV10": 1.2, "HSE06-D3(BJ)": 1.3, "rev-vdW-DF2": 3.1, "RPBE": 2.9}, "spread_in_decades": 1.9}, {"celsius": 500, "log10_per_second": {"r²SCAN+rVV10": 2.8, "HSE06-D3(BJ)": 2.8, "rev-vdW-DF2": 4.4, "RPBE": 4.2}, "spread_in_decades": 1.6}]}]}, "states": {"about": "All of these are r²SCAN+rVV10's, unless a key names another method. An atom's number is its place in the cell, and a bonded neighbour is any atom within about 1.3 times the sum of the covalent radii, which at a saddle can be a mere contact. Energies count from the surface before the step, with any arriving gas far away. An imaginary wavenumber is from DFT's curvature along a direction that the optimiser's model gave, so its size is a lower limit. Stiff vibrations are the harmonic ones above 1300 cm⁻¹, of the atoms around the reacting bonds alone. Bader's charges are left out where their basins were doubtful, and on a slab with covalent bonds between like atoms, where their signs can mislead. Löwdin's are on another scale, and are too positive by the electrons that their orbitals miss, as their mean shows. A slab's gap and edges are those of the whole thin slab at its k-points, surface states and underside included, so they aren't the material's own. Those points omit Γ, so they can overstate even the slab's gap, and serve only to compare states. Where a molecule has no bound empty level, its LUMO is a state of its box. The dipole is the whole cell's, and is positive where its positive end is on top.", "in_order": [{"state": "the surface before the step", "is": "a minimum", "energy_eV": 0.0, "lengths_Å": {"Cl146–H145": 3.77, "Ge12–H145": 1.54, "Ge11–H145": 3.41, "Ge11–Cl146": 2.2}, "stiff_vibrations_per_cm": [2066], "bonded_neighbours_Å": {"Ge11": "Cl146 2.20, Ge23 2.46, Ge27 2.47, Ge12 2.51", "Ge12": "H145 1.54, Ge28 2.45, Ge24 2.45, Ge11 2.51", "H145": "Ge12 1.54", "Cl146": "Ge11 2.20"}, "loewdin_charges_e": {"Ge11": 0.3, "Ge12": 0.11, "H145": -0.01, "Cl146": -0.27, "mean of all atoms": 0.03}, "gap_eV": {"r²SCAN+rVV10": 0.76, "HSE06-D3(BJ)": 1.11}, "band_edges_from_the_vacuum_eV": {"r²SCAN+rVV10": {"highest_filled": -5.27, "lowest_empty": -4.51}, "HSE06-D3(BJ)": {"highest_filled": -5.37, "lowest_empty": -4.26}}, "dipole_e_Å": -0.28}, {"state": "the path's start", "is": "a minimum", "energy_eV": 0.0, "lengths_Å": {"Cl146–H145": 3.77, "Ge12–H145": 1.54, "Ge11–H145": 3.41, "Ge11–Cl146": 2.19}}, {"state": "the saddle", "is": "a saddle", "energy_eV": 1.64, "lengths_Å": {"Cl146–H145": 1.41, "Ge12–H145": 2.07, "Ge11–H145": 2.58, "Ge11–Cl146": 2.63}, "angles_deg": {"Ge12–H145–Cl146": 142, "Ge11–Cl146–H145": 72}, "imaginary_wavenumber_per_cm": 111, "stiff_vibrations_per_cm": [1370], "bonded_neighbours_Å": {"Ge11": "Ge27 2.45, Ge23 2.45, Ge12 2.54, Cl146 2.63", "Ge12": "Ge28 2.50, Ge24 2.50, Ge11 2.54", "H145": "Cl146 1.41", "Cl146": "H145 1.41, Ge11 2.63"}, "loewdin_charges_e": {"Ge11": 0.22, "Ge12": -0.13, "H145": 0.19, "Cl146": -0.11, "mean of all atoms": 0.03}, "gap_eV": {"r²SCAN+rVV10": 0.76, "HSE06-D3(BJ)": 1.11}, "dipole_e_Å": -0.1}, {"state": "the path's end", "is": "a minimum", "energy_eV": 1.63, "lengths_Å": {"Cl146–H145": 1.33, "Ge12–H145": 2.4, "Ge11–H145": 2.72, "Ge11–Cl146": 2.8}, "stiff_vibrations_per_cm": [2273], "bonded_neighbours_Å": {"Ge11": "Ge27 2.45, Ge23 2.45, Ge12 2.55", "Ge12": "Ge28 2.51, Ge24 2.51, Ge11 2.55", "H145": "Cl146 1.33", "Cl146": "H145 1.33"}, "loewdin_charges_e": {"Ge11": 0.21, "Ge12": -0.16, "H145": 0.24, "Cl146": -0.09, "mean of all atoms": 0.03}, "gap_eV": {"r²SCAN+rVV10": 0.76, "HSE06-D3(BJ)": 1.11}, "dipole_e_Å": -0.04}, {"state": "the surface after the step", "is": "a minimum", "bonded_neighbours_Å": {"Ge11": "Ge27 2.44, Ge23 2.44, Ge12 2.53", "Ge12": "Ge28 2.53, Ge24 2.53, Ge11 2.53"}, "loewdin_charges_e": {"Ge11": 0.2, "Ge12": -0.09, "mean of all atoms": 0.03}, "gap_eV": {"r²SCAN+rVV10": 0.72, "HSE06-D3(BJ)": 1.07}, "band_edges_from_the_vacuum_eV": {"r²SCAN+rVV10": {"highest_filled": -5.14, "lowest_empty": -4.41}, "HSE06-D3(BJ)": {"highest_filled": -5.23, "lowest_empty": -4.15}}, "dipole_e_Å": -0.1}, {"state": "the leaving gas", "is": "a molecule of HCl", "lengths_Å": {"Cl146–H145": 1.28}, "stiff_vibrations_per_cm": [2972], "bonded_neighbours_Å": {"H145": "Cl146 1.28", "Cl146": "H145 1.28"}, "loewdin_charges_e": {"H145": 0.28, "Cl146": -0.19, "mean of all atoms": 0.05}, "homo_lumo_gap_eV": {"r²SCAN+rVV10": 7.77, "HSE06-D3(BJ)": 8.29}}]}, "structures": {"about": "Positions in Å of the reacting groups and the atoms that hold them, with the vacuum along +z. The slab is periodic in its plane, so two bonded atoms may be printed a cell apart. The minima and saddles are r²SCAN+rVV10's.", "the path's start": "Ge11 8.68 8.00 15.22; Ge12 11.18 8.00 15.32; Ge23 8.10 5.88 14.11; Ge24 11.91 6.02 14.07; Ge27 8.10 10.12 14.11; Ge28 11.91 9.98 14.07; H145 11.72 8.00 16.76; Cl146 7.98 8.00 17.30", "the saddle": "Ge11 8.87 8.00 14.97; Ge12 11.33 8.00 15.60; Ge23 8.08 5.84 14.11; Ge24 11.92 6.09 14.11; Ge27 8.08 10.15 14.11; Ge28 11.92 9.91 14.11; H145 10.08 8.00 17.25; Cl146 8.71 7.99 17.60", "the path's end": "Ge11 8.91 8.00 14.95; Ge12 11.36 8.00 15.68; Ge23 8.09 5.85 14.11; Ge24 11.91 6.12 14.12; Ge27 8.08 10.15 14.11; Ge28 11.91 9.89 14.12; H145 9.82 8.00 17.51; Cl146 8.51 7.99 17.72"}, "run_times": ["relaxations with the learned potential PET-MAD and D3(BJ) (146 atoms): 26 s on 8 vCPUs (AMD EPYC).", "r²SCAN+rVV10 relaxation in our DFT code, with the learned potential PET-MAD choosing the steps, 6 runs (144 to 146 atoms): 85 to 110 s each on 16 vCPUs (AMD EPYC).", "r²SCAN+rVV10 single point in our DFT code, with a search for lower electronic states, 10 runs (144 to 146 atoms): 188 to 764 s each on 16 vCPUs (AMD EPYC).", "search for the step's paths with the learned potential PET-MAD and D3(BJ) (146 atoms): 1,716 s on 16 vCPUs (AMD EPYC).", "r²SCAN+rVV10 search for saddles and their ends in our DFT code, with the learned potential PET-MAD choosing the steps (146 atoms): 3,034 s on 16 vCPUs (Intel Xeon).", "r²SCAN+rVV10 relaxation of a molecule in our DFT code, with the learned potential PET-MAD choosing the steps (2 atoms): 23 s on 8 vCPUs (Intel Xeon).", "r²SCAN+rVV10 single point of a molecule in our DFT code, with a search for lower electronic states (2 atoms): 23 s on 8 vCPUs (Intel Xeon).", "rev-vdW-DF2 single point of a molecule in our DFT code, with a search for lower electronic states (2 atoms): 15 s on 8 vCPUs (Intel Xeon).", "RPBE single point of a molecule in our DFT code, with a search for lower electronic states (2 atoms): 8 s on 8 vCPUs (Intel Xeon).", "HSE06-D3(BJ) single point of a molecule in our DFT code, with a search for lower electronic states (2 atoms): 15 s on 8 vCPUs (Intel Xeon).", "rev-vdW-DF2 single point in our DFT code, with a search for lower electronic states (146 atoms): 132 s on 16 vCPUs (AMD EPYC).", "RPBE single point in our DFT code, with a search for lower electronic states (146 atoms): 119 s on 16 vCPUs (AMD EPYC).", "HSE06-D3(BJ) single point in our DFT code, with a search for lower electronic states (146 atoms): 36 s on one H100.", "rev-vdW-DF2 single points on 3 structures in our DFT code, with a search for lower electronic states (146 atoms): 402 s on 16 vCPUs (AMD EPYC).", "RPBE single points on 3 structures in our DFT code, with a search for lower electronic states (146 atoms): 538 s on 16 vCPUs (Intel Xeon).", "HSE06-D3(BJ) single points on 3 structures in our DFT code, with a search for lower electronic states (146 atoms): 103 s on one H200.", "r²SCAN+rVV10 force constants by finite differences in our DFT code, 4 runs (144 to 146 atoms): 971 to 1,490 s each on 16 vCPUs (AMD EPYC, Intel Xeon).", "r²SCAN+rVV10 force constants by finite differences in our DFT code (2 atoms): 37 s on 8 vCPUs (Intel Xeon)."]}